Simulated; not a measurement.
{"formula": "SrRu3O12", "space_group": "R3c", "property": "band gap", "method": {"name": "HSE06, without phonons or spin–orbit coupling", "program": "dft", "known_error": "In our tests HSE06 and r²SCAN disagreed on which magnets are half-metals, as on Co₂MnSi and Co₂FeSi, and we have no test of one spin's gap against measurement."}, "notes": ["HSE06 exaggerates a metal's splitting of the spins, and can make a half-metal of one that really has no such gap, or no moments.", "The calculation keeps the crystal's symmetry, so it could miss a gap that needs orbitals or charges to order, or atoms to pair.", "Spin–orbit coupling, which is left out, can open a gap in a partly filled 4d or 5d shell.", "An atomic sphere holds only a third to three quarters of a 4d or 5d ion's spin.", "The remaining notes are on the crystal's structure and ground state.", "Without a U, r²SCAN can turn an insulating oxide or halide with moments into a metal.", "r²SCAN can give a metal moments that are too large, or that the real one lacks, and can choose the wrong order."], "caution": "The crystal's structure or ground state is in some doubt; see the notes after the results.", "values": {"band_gap_eV": 0.0, "gap_of_one_spin_eV": 3.96, "sizes_of_the_largest_moments_within_atomic_spheres_μB": {"Ru": 0.26}}, "structure": {"cell": {"a": 8.785, "c": 28.5}, "sites": [["Sr", "6a", 0, 0, 0], ["Ru", "18b", 0.0139, 0.3632, 0.2738], ["O", "18b", 0.0176, 0.4733, 0.3241], ["O", "18b", 0.0773, 0.2325, 0.5619], ["O", "18b", 0.0867, 0.5354, 0.9501], ["O", "18b", 0.0962, 0.5402, 0.5977]], "relaxed_in": "r²SCAN", "starting_structure": "a calculated one from the Alexandria database"}, "ground_state": {"method": "r²SCAN", "program": "dft", "energy_above_hull_meV_per_atom": 127, "band_gap_eV": 0.0, "magnetic_order": "ferromagnetic", "kind_of_order_is_decided_in_this_method": false}, "notes_on_the_results": {"notes": ["The bands touch, cross or nearly do, so any gap is under 0.05 eV.", "The band edges aren't followed once the gap has closed, so how far the bands overlap or have crossed is unknown.", "It is a half-metal in HSE06: the minority spin has a gap of 3.96 eV, with the Fermi level about 2.8 eV above the gap's lower edge.", "In r²SCAN it is a half-metal too.", "The remaining notes are on the crystal's structure and ground state.", "The magnetic order is undecided, since the lowest states are too close to rank with confidence.", "The ground state's Fermi level lies about 0.2 eV above a gap of about 2.5 eV, with 4 electrons between them for every 32 atoms."]}, "run_times": {"this_property": ["HSE06 single point with band energies, 2 runs (32 atoms, 25 k-points, bands at 4 k-points, spin-polarised): 7.4 to 9.1 min each on 32 vCPUs (AMD EPYC).", "PBEsol+U single point, 2 runs (32 atoms, 9 k-points, spin-polarised): 25 to 27 s each on 4 vCPUs (AMD EPYC).", "PBEsol+U search for the lowest filling of the orbitals (32 atoms, 9 k-points, spin-polarised, light settings): 7.9 min on 4 vCPUs (AMD EPYC).", "Together these used 9.4 vCPU-hours."]}}